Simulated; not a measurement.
{"formula": "Ce6PaO12", "space_group": "R-3", "property": "Bader charges", "method": {"name": "r²SCAN+U (U = 1 eV on Ce), with Bader's analysis of the density", "program": "our DFT code", "known_error": "In our tests on over 100 crystals, our DFT code's and VASP's mean charges of an element differed by 0.01 e in the median, and by about 0.3 e at most, in perchlorates, where our DFT code's match a calculation with all the electrons."}, "notes": ["A Bader charge is not an oxidation state: in a salt it's usually smaller, and in an alloy it also counts how the atoms share the space.", "Our own script averages the atoms' charges, and gives any maximum of the density on a bond between two like atoms of a non-metal or metalloid to those atoms.", "Electrons between the atoms, as in an electride, count as an atom's unless the density has a maximum there.", "The values leave out spin–orbit coupling.", "The remaining notes are on the crystal's structure and ground state.", "Few compounds of Pa have been made, so a missing competing phase is likelier than usual.", "r²SCAN+U can choose the wrong magnetic order, or give one to a crystal that really has none."], "caution": "The crystal's structure or ground state is in some doubt; see the notes after the results.", "values": {"mean_charges_e": {"Ce": 2.19, "Pa": 2.91, "O": -1.34}, "mean_basin_volumes_Å3": {"Ce": 17.7, "Pa": 16.3, "O": 15.1}}, "structure": {"cell": {"a": 10.377, "c": 9.755}, "sites": [["Ce", "18f", 0.0438, 0.2532, 0.6497], ["Pa", "3a", 0, 0, 0], ["O", "18f", 0.034, 0.2219, 0.3991], ["O", "18f", 0.0378, 0.2004, 0.8916]], "relaxed_in": "r²SCAN+U (U = 1 eV on Ce)", "starting_structure": "a calculated one from the Alexandria database"}, "ground_state": {"method": "r²SCAN+U", "program": "our DFT code", "energy_above_hull_meV_per_atom": 0, "magnetic_order": "ferromagnetic", "kind_of_order_is_decided_in_this_method": false}, "notes_on_the_results": {"notes": ["The remaining notes are on the crystal's structure and ground state.", "One compound that might be among its lowest competing phases, Ce₁₆O₂₇ (from the Materials Project, space group P1, with 86 atoms in its primitive cell), went uncalculated, so the energy above the hull may be too low.", "The magnetic order is undecided, since the lowest states are too close to rank with confidence.", "The ground state's Fermi level lies less than 0.1 eV below a gap of about 1.1 eV, with 1 hole between them for every 19 atoms.", "The crystal comes out as a metal with its U, which suits insulators: a U favours moments, and an order of charges or orbitals that would open a gap can be missed."]}, "run_times": {"this_property": ["Our DFT code, r²SCAN+U single point with Bader charges (19 atoms, 320 k-points, spin-polarised): 91 s on 16 vCPUs (AMD EPYC)."]}}